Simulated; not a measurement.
{"formula": "Ag3(NO3)2(N3)", "space_group": "Cmc2_1", "property": "surface energy and band edges", "of": {"face": "(1 0 0)", "termination": "O, with NO at 1.01 Å beneath it as cut"}, "method": {"name": "r²SCAN on a slab, with HSE06 for the band edges that are marked so", "program": "dft", "known_error": "In our tests on ten faces, ionisation energies were on average 0.4 eV off in HSE06 and 0.8 in r²SCAN, and up to 1.1 and 1.7 too low (MgO), and seven faces' affinities 0.3 and 0.4 eV off on average, and up to 0.9 and 1.2; the surface energy is untested."}, "notes": ["The band edges are the crystal's own, and leave out the face's states in the gap.", "The cut isn't flat, but goes round some atoms.", "The cut breaks 14.7 Ag–O (2.33 to 2.61 Å) bonds per nm², for the two new faces together.", "The slab is bare and stoichiometric. A learned potential (PET-OMat) chose its cut and starting positions, from which r²SCAN relaxed it, with its middle held. A reconstruction may have been missed.", "The remaining notes are on the crystal's structure and ground state.", "r²SCAN makes azides too stable beside N₂. So an azide can seem stable though the real one would release energy by giving off N₂.", "r²SCAN puts Cu's and Ag's filled d levels too high, so such a compound's gap is typically 0.8 to 1.5 eV too narrow, and can close."], "structure": {"cell": {"a": 13.205, "b": 5.857, "c": 9.278}, "sites": [["Ag", "4a", 0, 0.0774, 0], ["Ag", "8b", 0.1374, 0.4087, 0.4387], ["N", "4a", 0, 0.2939, 0.5876], ["N", "4a", 0, 0.3234, 0.713], ["N", "4a", 0, 0.3585, 0.8378], ["N", "8b", 0.1979, 0.1288, 0.1697], ["O", "8b", 0.1122, 0.1676, 0.2238], ["O", "8b", 0.2016, 0.0614, 0.0399], ["O", "8b", 0.2235, 0.3416, 0.7399]], "relaxed_in": "r²SCAN", "starting_structure": "a measured one from the Crystallography Open Database", "slab": {"atoms": 84, "thickness_A": 19.8, "surface_cell": {"a": 5.86, "b": 9.28, "gamma": 90.0}}}, "values": {"surface_energy_J_per_m2": 0.35, "ionisation_energy_eV": 7.39, "electron_affinity_eV": 4.94, "ionisation_energy_hse06_eV": 8.1, "electron_affinity_hse06_eV": 4.53, "gap_at_face_eV": 2.13, "filled_surface_states_above_valence_top_eV": 0.33, "tensile_surface_stress_averaged_over_directions_N_per_m": -0.2, "outer_atoms_move_out_from_slab_middle_A": {"O": -0.32}}, "ground_state": {"method": "r²SCAN", "program": "dft", "energy_above_hull_meV_per_atom": 168, "magnetic_order": "none"}, "notes_on_the_results": {"notes": ["Another cut of this face gives 0.27 J/m², as the mean of its two sides."]}, "run_times": {"this_property": ["The learned potential PET-OMat, first guess at the structure, which DFT may not use (28 atoms): 10 s on 4 vCPUs (AMD EPYC).", "The learned potential PET-OMat, screening and relaxations of candidate slabs, 3 runs (at most 128 atoms): from 6.7 min (1 face) to 20 min (13 faces) on 16 vCPUs, summing to 34 min.", "r²SCAN relaxation in a fixed cell, 12 runs (cell with vacuum): from 36 s (56 atoms, 6 k-points, 9 steps) to 2.0 min (168 atoms, 4 k-points, 7 steps) on 16 vCPUs (AMD EPYC), summing to 15 min.", "r²SCAN single point, 17 runs: from 14 s (56 atoms, 6 k-points, cell with vacuum) to 1.9 min (168 atoms, 6 k-points, cell with vacuum) on 16 vCPUs (AMD EPYC), summing to 11 min.", "r²SCAN single point, 5 runs: from 25 s (28 atoms, 48 k-points) to 53 s (56 atoms, 4 k-points, cell with vacuum) on 4 vCPUs (AMD EPYC), summing to 3.4 min.", "r²SCAN single point with band energies, 6 runs (cell with vacuum): from 63 s (84 atoms, 9 k-points, bands at 14 k-points) to 4.1 min (168 atoms, 6 k-points, bands at 12 k-points) on 16 vCPUs (AMD EPYC), summing to 13 min.", "r²SCAN single point with band energies, 2 runs (28 atoms, bands at 1 k-point): 19 s (32 k-points) and 22 s (45 k-points) on 4 vCPUs (AMD EPYC).", "HSE06 single point with band energies (28 atoms, 45 k-points, bands at 2 k-points): 37 s on 16 vCPUs (AMD EPYC).", "HSE06 single point, 6 runs (cell with vacuum): from 64 s (56 atoms, 4 k-points) to 2.0 min (112 atoms, 2 k-points) on 16 vCPUs (AMD EPYC), summing to 10 min.", "Together these used 23 vCPU-hours.", "These runs were for 6 cuts of its faces together."]}}